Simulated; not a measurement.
{"formula": "ZrSiO4", "space_group": "I4_1/amd", "property": "point defect", "of": {"defect": "F on O's site"}, "method": {"name": "r²SCAN supercell at one k-point, searched from several starting structures in PBEsol, corrected for its size, and set against HSE06's band edges, with the energies of the states that are stable or nearly so from a larger supercell of 252 atoms", "program": "VASP 6.6.1, with our DFT code for the band edges and the permittivity, and pydefect 0.10.1 for the correction", "known_error": "Twenty donors' levels were 0.15 eV from measured ones on average, but the seven deeper than 0.1 eV were 0.4 off and the worst 1.4; formation energies were 0.5 eV off for Schottky and Frenkel pairs, nearly all in halides, and a like calculation of neutral oxygen vacancies was 0.8 eV off; those tests had no larger supercell."}, "notes": ["Charges from +1 to −1 were calculated, in a supercell of 96 atoms whose images lie 11.1 Å apart. There, at one mean-value k-point, away from Γ, VASP relaxed nine defect structures with PBEsol, and then, with r²SCAN, the best at each charge that the defect held. A relaxation stops, often at its first step in the second functional, once it is predicted to gain under 4 meV more in the first or 8 meV in the second, and that gain is counted. One that runs out of steps may have up to 50 meV left. The size correction (after Kumagai and Oba) uses a static permittivity of 11.9 to 12.6 by axis.", "The remaining notes are on the crystal's structure and ground state.", "The gap in r²SCAN is typically 20 to 30% too narrow, by our tests."], "caution": "Some of these results are doubtful; see the notes after them.", "structure": {"origin_choice": 2, "cell": {"a": 6.624, "c": 5.989}, "sites": [["Zr", "4a", 0, 0.75, 0.125], ["Si", "4b", 0, 0.25, 0.375], ["O", "16h", 0, 0.066, 0.1959]], "relaxed_in": "r²SCAN", "starting_structure": "a measured one from the Crystallography Open Database"}, "values": {"host_band_gap_eV": 6.45, "stable_charges": [1, 0, -1], "transition_levels": [{"charges": "+1/0", "above_valence_band_eV": 5.27, "below_conduction_band_eV": 1.17, "kind": "electron localised at the defect"}, {"charges": "0/-1", "above_valence_band_eV": null, "below_conduction_band_eV": null}], "formation_energy_with_fermi_level_at_valence_band_top_eV": {"+1": -3.3, "0": 1.97, "-1": 7.49}, "formation_energy_with_fermi_level_in_mid_gap_eV": -0.08, "growth_for_these_energies": {"favours_the_defect": "most", "chemical_potentials_from_elements_at_0_K_eV": {"F": -4.46, "O": -4.53}, "in_equilibrium_with": ["elemental Si", "solid ZrF₄ from the Materials Project"]}, "unpaired_electrons": {"+1": 0, "0": 1, "-1": 0}, "capture_of_a_carrier": {"charge_before": 0, "captures": "hole", "zero_phonon_line_eV": 5.27, "relaxation_energy_eV": 0.82, "mean_phonon_energy_meV": 92, "huang_rhys_factor": 8.9, "classical_barrier_to_nonradiative_capture_eV": 6.08, "emission_peak_if_radiative_eV": 4.46, "emission_width_at_300_K_eV": 0.66}}, "ground_state": {"method": "r²SCAN", "program": "our DFT code", "energy_above_hull_meV_per_atom": 0, "magnetic_order": "none"}, "notes_on_the_results": {"notes": ["Aligned by the mean electrostatic potential, HSE06's valence-band top lies 0.81 eV below r²SCAN's, and its conduction-band bottom 0.40 eV above r²SCAN's, whose gap is 5.23 eV with the supercell's settings. Unless it is said below, a deep level stays put while those edges move, so its depth changes by that edge's shift.", "With r²SCAN, VASP also relaxed the states that are stable or nearly so in a larger supercell, of 252 atoms whose images lie 14.5 Å apart, and corrected them likewise. That changed their energies by +0.01 eV at +1, −0.02 eV at 0 with the electron trapped and +0.01 eV at −1. The results include those changes, while the structures, the relaxation that follows a capture and any other state's energy are the first cell's. Counting from the valence-band top, the first cell alone gave (+1/0) at 5.30 eV; (0/−1) unsettled at 5.49 eV.", "At the level (+1/0) the electron is localised on a single Zr (one with 1 F and 7 O neighbours). Its energy is taken from the orbital that it fills, in the distorted cell with that orbital empty, since r²SCAN would spread it out, and moves with the conduction-band bottom from r²SCAN to HSE06. The level (0/−1) isn't settled, since if the localised electron comes out too deep, it comes out too near the conduction band. The crossing (+1/−1) doesn't depend on that, and lies 5.39 eV above the valence-band top.", "At a charge of +1, it has 1 Si at 1.68 Å and 2 Zr at 2.30 to 2.51 Å, where O had 1 Si at 1.62 Å and 2 Zr at 2.14 to 2.28 Å. At a charge of −1, it has 2 Zr at 2.09 to 2.24 Å and 2 O at 2.42 to 2.48 Å, where O had 1 Si at 1.62 Å, 2 Zr at 2.14 to 2.28 Å and 2 O at 2.44 to 2.50 Å (of which 1 Si is now 2.75 Å away), and one Si atom has moved 1.1 Å away from the defect's site. At a charge of 0 the defect has the localised electron. 86% of its orbital is on one Zr. The Zr's 7 bonds to O, of 2.04 to 2.31 Å, lengthen by between 0.03 and 0.10 Å, and its bond to F, of 2.30 Å, shortens by 0.01 Å.", "At a charge of 0 the defect can capture a hole from the valence-band top, which frees 5.27 eV. The atoms then move, by 1.2 amu^½ Å in mass-weighted distance, and give 0.82 eV to phonons, so the emission peaks at 4.46 eV. Of that relaxation, 0.33 eV is the correction for the cell's size, mostly for the ions' polarisation beyond it. The motion and its forces are only those within the cell. By the forces that set off that motion, the phonons' mean energy is 92 meV, and so the Huang–Rhys factor is 8.9. That makes the band 0.64 eV wide at half its height in the cold, and 0.66 eV at 300 K. The two states' parabolas cross 6.1 eV up, which is the classical barrier to capture without light. Any error in HSE06's gap passes into these energies. Stiff modes rule the phonons' mean energy, so the Huang–Rhys factor is a lower bound. The hole is taken from its band's edge, though by this method it first traps itself in this crystal, by 0.32 eV, which would lower the zero-phonon line by as much. In our tests in GaN, this method's emission peaks were 0.15 to 0.9 eV too low.", "By this method an electron also traps itself in the perfect crystal, by 0.57 eV, so no more than the rest of its depth binds it to the defect.", "These numbers aren't settled, and are only for information. Counted from the valence-band top, the runs put the level (0/−1) at 5.51 eV.", "F₂ and O₂ are taken as no richer than at 1000 K and 1 bar, and all else is at 0 K. With the Fermi level less than 3.30 eV above the valence-band top its energy is below zero, so it would form until it had pushed the Fermi level back.", "The charge 0 is stable by only 0.12 eV, which is within this method's error, so it may not be stable at all. Only the nearest neighbours are listed, so longer bonds may be left out. HSE06 often makes so wide a gap too narrow, by a few tenths of an eV or, in the widest, by over 2 eV, so levels may lie further from one edge or both than is given, and one just inside the true gap may be missed. The edges' error also passes into the formation energies of charged states, and of those with a shallow or localised carrier."]}, "run_times": {"this_property": ["Our DFT code, r²SCAN single point (12 atoms, 4×4×4 k-mesh): 5 s on 4 vCPUs (AMD EPYC).", "Our DFT code, HSE06 single point with band energies (12 atoms, 45 k-points, bands at 5 k-points): 21 s on 16 vCPUs (AMD EPYC).", "Our DFT code, r²SCAN single point with band energies (12 atoms, 192 k-points, bands at 4 k-points): 8 s on 4 vCPUs (AMD EPYC).", "Our DFT code, r²SCAN DFPT Γ-point phonons, permittivity and Born charges with their ground state (12 atoms, 4×4×4 k-mesh, further k-points of its own for the field's response): 8 s on 16 vCPUs (AMD EPYC).", "pydefect, finite-size charge corrections, 17 runs: 2 to 4 s each on 4 vCPUs, summing to 40 s.", "Its runs, timed or not, include those on the perfect crystal, and any on an element, but not those behind its hull of competing phases."]}}